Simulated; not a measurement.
{"formula": "TiV2O4", "space_group": "Fd-3m", "property": "refractive index and optical absorption", "method": {"name": "r²SCAN+U by independent particles, moved to HSE06's gap, without excitons, local fields, phonons or spin–orbit coupling", "program": "dft", "known_error": "We have no test on magnets, and in our tests on 54 other crystals with direct gaps over 1.2 eV, it missed the refractive index measured below the gap by 3% on average."}, "notes": ["In a magnet one shift for all transitions is crude, and those within an ion's own shell, which colour many such crystals, are missing. Its magnetic order, with its orbitals, has less symmetry than the given structure, and so adds to any difference between polarisations. Domains, or warmth, would average that part out.", "HSE06 can hold up moments and open a false gap in a compound that is really a metal, as many with one d electron or a mixed valence are.", "The onsets share the error of HSE06's gap. In our tests on seven magnetic oxides of Ti or V, HSE06's gap was 0.9 to 2.2 eV wider than the measured one.", "The remaining notes are on the crystal's structure and ground state.", "In our tests on oxides, the gap in r²SCAN with a U missed measured ones by 0.5 eV on average, and was about as often too wide as too narrow.", "r²SCAN+U can choose the wrong magnetic order, or give one to a crystal that really has none."], "caution": "Some of these results are doubtful; see the notes after them.", "values": {"refractive_index_at_long_wavelengths": 2.48, "electronic_permittivity": 6.14, "refractive_index_at_589_nm": 2.99, "abbe_number": null, "onset_of_direct_absorption_at_1_per_μm_eV": 2.18, "onset_above_band_gap_eV": 0.11, "onset_of_direct_absorption_at_10_per_μm_eV": 2.37, "direct_absorption_at_589_nm_per_μm": 0, "efficiency_of_an_ideal_solar_cell_0.5_μm_thick_by_direct_absorption_percent": 17.8}, "structure": {"origin_choice": 2, "cell": {"a": 8.521}, "sites": [["Ti", "8a", 0.125, 0.125, 0.125], ["V", "16d", 0.5, 0.5, 0.5], ["O", "32e", 0.2502, 0.2502, 0.2502]], "relaxed_in": "r²SCAN+U (U = 1.4 eV on Ti and 1 eV on V)", "starting_structure": "a calculated one from the Open Quantum Materials Database"}, "ground_state": {"method": "r²SCAN+U", "program": "dft", "energy_above_hull_meV_per_atom": 0, "magnetic_order": "antiferromagnetic"}, "notes_on_the_results": {"notes": ["Every transition is moved up by 0.77 eV, which makes the least direct gap 2.15 eV, as in HSE06. The band gap in HSE06 is 2.07 eV, and without phonons nothing is absorbed between the two.", "The transition across r²SCAN+U's least direct gap is weak: its Kane energy 2|p|²/m is 0.01 eV, as a mean over polarisations. Several states lie at each end, and the Kane energy is summed over those at one end. The first transition at that point whose mean Kane energy is 1 eV or more lies 2.80 eV higher.", "The polarisations' onsets lie close together: their spread, from where one reaches 1 per μm to where all do, is 0.06 eV.", "Up to 9 eV, the mean ε₂, smoothed, has peaks of 8.3 at 3.1 eV, 1.9 at 5.7 eV, 3.5 at 6.6 eV and 5.2 at 7.9 eV.", "The mean index rises by 0.3328 from 656 to 486 nm, for an Abbe number of 6.0, which doesn't count, since the crystal absorbs at or near those wavelengths.", "Sunlight (AM1.5G) offers 13.0 mA/cm² above the band gap of 2.07 eV, of which a film 500 nm thick on a mirror, with no reflection at its front, absorbs 10.9. With only the radiative loss of a perfect absorber with that gap, a film's efficiency would be 17.8%.", "The order of its spins splits polarisations that the given structure makes alike, so the spread of the onsets is unsure, and the birefringence may owe something to that order.", "The remaining notes are on the crystal's structure and ground state.", "In its magnetic order, a distortion strains the crystal by up to 0.4% and shifts atoms by up to 0.03 Å, which is averaged out in the structure that is given."]}, "run_times": {"this_property": ["HSE06 single point (28 atoms, 32 k-points, spin-polarised): 4.3 min on 16 vCPUs (AMD EPYC).", "r²SCAN+U single point with independent-particle optics, 2 runs (28 atoms, 108 k-points, spin-polarised): 68 s (1 k-point for the optics, 95 empty bands) and 13 min (133 empty bands) on 16 vCPUs (Intel Xeon).", "Together these used 4.8 vCPU-hours."]}}